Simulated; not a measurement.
{"formula": "Sm2Zr2O7", "space_group": "Fd-3m", "property": "surface energy and band edges", "of": {"face": "(3 3 1)", "terminations": ["O, with O at 0.09 Å, 2 Sm (out of Sm3ZrO4) at 0.40 Å and O at 0.70 Å beneath it as cut", "SmZrO4 (out of Sm3ZrO4), with 2 O at 0.63 Å beneath it as cut"]}, "method": {"name": "r²SCAN on a slab", "program": "our DFT code"}, "notes": ["The cut isn't flat, but goes round some atoms.", "The cut breaks 9.8 Sm–O (2.30 to 2.56 Å) and 7.3 Zr–O (2.09 Å) bonds per nm², for the two new faces together.", "The slab's two sides differ, so its energy and stress are their means, and any pair of numbers is in the order of the terminations.", "The slab is bare and stoichiometric. A learned potential (PET-OMat) chose its cut.", "The remaining notes are on the crystal's structure and ground state.", "Sm is calculated as trivalent, with its 4f electrons held in the core, so their moment and levels are left out. Its PAW file is pslibrary's, regenerated with an added f projector that was set by agreement with VASP.", "Sm's empty 4f level may really lie below the conduction band, and narrow the gap.", "The gap in r²SCAN is usually too narrow, unless a real 4f level lies inside it."], "caution": "Some of these results are doubtful; see the notes after them.", "values": {"mean_surface_energy_J_per_m2": null, "ionisation_energy_eV": null, "electron_affinity_eV": null}, "structure": {"origin_choice": 2, "cell": {"a": 10.619}, "sites": [["Sm", "16c", 0, 0, 0], ["Zr", "16d", 0.5, 0.5, 0.5], ["O", "8a", 0.125, 0.125, 0.125], ["O", "48f", 0.4133, 0.125, 0.125]], "relaxed_in": "r²SCAN", "starting_structure": "a calculated one from the Materials Project", "slab": {"atoms": 176, "thickness_A": 19.5, "surface_cell": {"a": 7.51, "b": 16.79, "gamma": 77.1}}}, "ground_state": {"method": "r²SCAN", "program": "our DFT code", "energy_above_hull_meV_per_atom": 0, "magnetic_order_without_4f_moments": "none"}, "notes_on_the_results": {"notes": ["As cut, the slab has an electric field inside, from a polar cut or from charge that passes between its sides, and it wasn't relaxed. Another termination of this face needn't have one. Such a field tilts a slab's levels, and makes its energy depend on its thickness. So its figures are unreliable, and none is given as a value.", "The remaining notes are on the crystal's structure and ground state.", "Learned potentials relaxed some other structures of this formula and put them higher, and DFT didn't calculate them, so one may still be lower."], "on_the_method": {"known_error": "None applies, since it gives no value."}}, "run_times": {"this_property": ["The learned potential PET-OMat, first guess at the structure, which DFT may not use (22 atoms): 10 s on 4 vCPUs (AMD EPYC).", "The learned potential PET-OMat, screening and relaxations of candidate slabs, 7 runs: from 10 s (at most 128 atoms) to 6.7 min (at most 128 atoms, 7 faces) on 16 vCPUs (AMD EPYC), summing to 24 min.", "Our DFT code, r²SCAN single point, 23 runs: from 20 s (66 atoms, 9 k-points, cell with vacuum) to 32 min (176 atoms, 30 k-points, cell with vacuum) on 16 vCPUs (AMD EPYC), summing to 2.9 h.", "Our DFT code, r²SCAN single point, 7 runs: from 18 s (22 atoms, 72 k-points) to 40 s (44 atoms, 24 k-points) on 4 vCPUs (AMD EPYC), summing to 3.1 min.", "Our DFT code, r²SCAN single point with band energies, 2 runs (22 atoms, bands at 1 k-point): 7 s (16 k-points) and 8 s (3×3×3 k-mesh) on 4 vCPUs (AMD EPYC).", "Our DFT code, HSE06 single point (22 atoms, 16 k-points): 21 s on 16 vCPUs (AMD EPYC).", "Together these used 53 vCPU-hours.", "These runs were for 8 cuts of its faces together."]}}